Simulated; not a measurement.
{"formula": "C10H10F2N2O4", "space_group": "P2_1", "property": "relaxed structure and formation energy", "method": {"name": "r²SCAN+rVV10", "program": "dft", "known_error": "On molecular and organic crystals with hydrogen in our tests, none with a Hubbard U, it put 14 formation energies 0.1 eV per atom below their measured enthalpies, and made volumes 5% too small, on average. Its competing phases and elements may have used any of our builds. Put on one zero, their energies agreed within 0.13 meV per atom in nine of ten, but about one magnetic run in fifty ended in another state."}, "notes": ["The hull is built from a list of measured and predicted phases of these elements, in the same method. Most of those were relaxed by a learned potential and then loosely by DFT, which in a few left the potential's cell as it was.", "The formation energy leaves out zero-point energy, which matters with so much hydrogen, and in our tests those of compounds rich in N–H bonds lay 0.06 to 0.19 eV per atom below their measured enthalpies.", "The cohesive energy is relative to free atoms, and not to free molecules.", "An organic compound can lie far above the hull and still keep, since its bonds change only over high barriers.", "The groups are judged by their atoms' distances, and leave out bonds to metals.", "A label such as C1 counts that element's sites, in the structure's order.", "The formation energy is relative to graphite, H₂ molecules, O₂ molecules, N₂ molecules and F₂ molecules.", "Our list of phases has no other structure of this formula, so none was compared.", "In a crystal of molecules, the gap in r²SCAN+rVV10 was typically 35 to 45% narrower than by G₀W₀ in our tests."], "structure": {"cell": {"a": 6.42, "b": 6.953, "c": 11.21, "beta": 97.71}, "sites": [["C", "2a", 0.0132, 0, 0.3861], ["C", "2a", 0.1407, 0.3372, 0.312], ["C", "2a", 0.1429, 0.1226, 0.3169], ["C", "2a", 0.1647, 0.4471, 0.9616], ["C", "2a", 0.2416, 0.0098, 0.4283], ["C", "2a", 0.2553, 0.6064, 0.9063], ["C", "2a", 0.3307, 0.8712, 0.2436], ["C", "2a", 0.3846, 0.8634, 0.382], ["C", "2a", 0.3945, 0.2318, 0.8639], ["C", "2a", 0.4103, 0.5741, 0.8389], ["H", "2a", 0.0474, 0.3927, 0.379], ["H", "2a", 0.0684, 0.3841, 0.223], ["H", "2a", 0.1587, 0.1502, 0.9603], ["H", "2a", 0.1981, 0.7495, 0.9205], ["H", "2a", 0.2488, 0.7419, 0.2072], ["H", "2a", 0.293, 0.0858, 0.5114], ["H", "2a", 0.3639, 0.7178, 0.4142], ["H", "2a", 0.3969, 0.4636, 0.2671], ["H", "2a", 0.4858, 0.6888, 0.7958], ["H", "2a", 0.4531, 0.4073, 0.5903], ["O", "2a", 0.0284, 0.4578, 0.0296], ["O", "2a", 0.2018, 0.034, 0.214], ["O", "2a", 0.3507, 0.4065, 0.3384], ["O", "2a", 0.4479, 0.0674, 0.8407], ["N", "2a", 0.2394, 0.2676, 0.9335], ["N", "2a", 0.4864, 0.3936, 0.822], ["F", "2a", 0.0735, 0.3351, 0.6626], ["F", "2a", 0.1228, 0.5849, 0.5479]], "relaxed_in": "r²SCAN+rVV10", "before_relaxation": {"source": "a measured one from the Crystallography Open Database", "space_group": "P2_1", "cell": {"a": 6.535, "b": 7.084, "c": 11.655, "beta": 96.39}, "sites": [["C", "2a", 0.0297, 0, 0.3823], ["C", "2a", 0.1516, 0.3322, 0.3098], ["C", "2a", 0.1556, 0.1202, 0.3142], ["C", "2a", 0.1627, 0.4522, 0.962], ["C", "2a", 0.2523, 0.009, 0.418], ["C", "2a", 0.2537, 0.6084, 0.91], ["C", "2a", 0.3366, 0.8773, 0.2386], ["C", "2a", 0.3886, 0.8662, 0.3703], ["C", "2a", 0.3922, 0.2419, 0.8654], ["C", "2a", 0.4079, 0.5787, 0.8454], ["H", "2a", 0.0699, 0.3808, 0.3678], ["H", "2a", 0.0896, 0.374, 0.2347], ["H", "2a", 0.178, 0.1902, 0.958], ["H", "2a", 0.2064, 0.7302, 0.9209], ["H", "2a", 0.261, 0.7635, 0.2112], ["H", "2a", 0.3025, 0.0767, 0.4889], ["H", "2a", 0.3609, 0.7408, 0.3983], ["H", "2a", 0.389, 0.452, 0.272], ["H", "2a", 0.4667, 0.682, 0.8123], ["H", "2a", 0.4676, 0.3961, 0.6077], ["O", "2a", 0.0278, 0.4614, 0.0276], ["O", "2a", 0.2104, 0.0373, 0.2138], ["O", "2a", 0.3567, 0.4014, 0.3307], ["O", "2a", 0.4438, 0.0831, 0.8427], ["N", "2a", 0.2358, 0.2772, 0.9329], ["N", "2a", 0.4822, 0.4018, 0.8261], ["F", "2a", 0.0571, 0.3416, 0.663], ["F", "2a", 0.1019, 0.5807, 0.5509]]}}, "values": {"formation_energy_eV_per_atom": -0.454, "energy_above_hull_meV_per_atom": 303, "cohesive_energy_eV_per_atom": 4.85, "band_gap_eV": 3.98, "gap_is_direct": false, "least_direct_gap_eV": 4.01, "density_g_per_cm3": 1.74, "volume_Å3_per_atom": 8.85, "magnetic_order": "none", "covalent_groups_of_non_metals_per_formula_unit": {"C10H10F2N2O4": 1}, "dimensions_of_bonding": 0, "is_polar": true, "nearest_neighbours_Å": {"H–O": 0.97, "H–N": 1.03, "C–H": 1.08, "C–O": 1.23, "C–F": 1.35, "C–N": 1.37}, "neighbours": {"C1": "2 F at 1.35 and 1.36 Å and 2 C at 1.48 Å", "C2": "2 H at 1.09 Å (109° apart), 1 O at 1.42 Å and 1 C at 1.49 Å (O–C–C 109°)", "C3": "1 O at 1.40 Å and 3 C (1 at 1.48, 1 at 1.49 and 1 at 1.54 Å)", "C4": "1 O at 1.24 Å, 1 N at 1.39 Å and 1 C at 1.43 Å", "C5": "1 H at 1.08 Å and 3 C (1 at 1.48, 1 at 1.51 and 1 at 1.54 Å)", "C6": "1 H at 1.08 Å and 2 C at 1.35 and 1.43 Å (C–C–C 119°)", "C7": "1 H at 1.09 Å, 1 O at 1.42 Å, 1 N at 1.48 Å and 1 C at 1.55 Å", "C8": "2 H at 1.09 Å (109° apart) and 2 C at 1.51 and 1.55 Å (C–C–C 105°)", "C9": "1 O at 1.23 Å and 2 N at 1.37 and 1.38 Å", "C10": "1 H at 1.08 Å, 1 C at 1.35 Å and 1 N at 1.37 Å (C–C–N 122°)", "H1, H2, H4, H5, H6, H7, H9 and H10": "1 C at 1.08 to 1.09 Å", "H3": "1 N at 1.03 Å, facing 1 O at 1.81 Å (N–H···O 165°)", "H8": "1 O at 0.97 Å, facing 1 O at 1.81 Å (O–H···O 164°)", "O1 and O4": "1 C at 1.23 to 1.24 Å", "O2": "2 C at 1.40 and 1.42 Å (112° apart)", "O3": "1 H at 0.97 Å and 1 C at 1.42 Å", "N1": "1 H at 1.03 Å and 2 C at 1.37 and 1.39 Å (C–N–C 126°)", "N2": "3 C (1 at 1.37, 1 at 1.38 and 1 at 1.48 Å)", "F1 and F2": "1 C at 1.35 to 1.36 Å"}, "lowest_mixture_of_other_formulas": [{"formula": "NH4HCO3", "space_group": "Pccn", "share_of_atoms": 0.357, "formation_energy_eV_per_atom": -0.965, "structure_is_from": "the Materials Project"}, {"formula": "C", "share_of_atoms": 0.304}, {"formula": "NH4HF2", "space_group": "Pmna", "share_of_atoms": 0.286, "formation_energy_eV_per_atom": -1.183, "structure_is_from": "the Materials Project"}, {"formula": "CO2", "space_group": "Pa-3", "share_of_atoms": 0.054, "formation_energy_eV_per_atom": -1.384, "structure_is_from": "the Materials Project"}], "energy_above_that_mixture_meV_per_atom": 303}, "measured": ["Measured at an unlisted temperature: a = 6.535 Å, b = 7.084 Å, c = 11.655 Å and β = 96.39° (Journal of Organic Chemistry, 2007; COD 4022632). The relaxed volume is 7.5% smaller. In the measured cell, the relaxed fractional coordinates put every atom but H within 0.16 Å of its measured place, and every H within 0.30 Å. A measured place of H is often rough, above all where it was found with X-rays, which hardly see H and put it too near the atom that it is bonded to."], "notes_on_the_results": {"notes": ["DFT reaches this structure both by itself and after a learned potential has taken the relaxation's first steps. No distortion of lower symmetry was looked for, except any that an order of spins or orbitals brings, so the crystal may be unstable against one.", "Its volume ends 8% smaller than in the measured structure from which it began. The calculation leaves out thermal and zero-point expansion.", "The strongest bonds, judged by their lengths, form separate C₁₀H₁₀O₄N₂F₂ groups, and the shortest contact between those is H–O at 1.81 Å. Between atoms other than H it is O–O at 2.77 Å.", "No moments survive from a start with parallel spins.", "The band gap is indirect, from a point near k = (0.03, 0.39, 0.36) to a point near k = (0.33, 0, −0.56). The least direct gap lies at a point near k = (0.22, 0, 0.44). Here k is in the reciprocal axes of the conventional cell."]}, "run_times": {"relaxation_and_ground_state": ["The learned potential PET-MAD, first guess at the structure, which DFT may not use (56 atoms): 32 s on 4 vCPUs (Intel Xeon).", "r²SCAN+rVV10 single point, 2 runs (56 atoms, spin-polarised): 18 s (18 k-points) and 24 s (24 k-points) on 16 vCPUs (Intel Xeon).", "r²SCAN+rVV10 relaxation, 4 runs (56 atoms): from 15 s (12 k-points, 8 steps) to 31 s (18 k-points, 16 steps) on 16 vCPUs, summing to 93 s.", "r²SCAN+rVV10 single point with band energies, 2 runs (56 atoms, 24 k-points): 14 s (bands at 37 k-points) and 28 s (bands at 76 k-points) on 16 vCPUs (AMD EPYC).", "Together these used 49 vCPU-minutes."]}}